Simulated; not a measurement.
{"formula": "In4Sn3O12", "space_group": "P1", "property": "point defect", "of": {"defect": "interstitial H"}, "method": {"name": "HSE06 supercell at one k-point, with the atoms held where r²SCAN left them after a search in PBEsol, and corrected for its size", "program": "VASP 6.6.1, with our DFT code for the band gap and the permittivities, and pydefect 0.10.1 for the correction", "known_error": "Hydrogen's levels were 0.09 eV from measured ones on average in eight semiconductors."}, "notes": ["Charges from +1 to −1 were calculated, in a supercell of 76 atoms whose images lie 9.5 Å apart. There, at one mean-value k-point, away from Γ, VASP relaxed eleven defect structures with PBEsol, and then, with r²SCAN, the best at each charge that the defect held. A relaxation stops, often at its first step in the second functional, once it is predicted to gain under 4 meV more in the first or 8 meV in the second, and that gain is counted. One that runs out of steps may have up to 50 meV left. The size correction (after Kumagai and Oba) uses a static permittivity of 15.9 to 19.7 by axis.", "Only its likeliest places were calculated, so a lower one may have been missed. Only the nearest neighbours are listed, so longer bonds may be left out.", "The remaining notes are on the crystal's structure and ground state.", "The gap of an oxide of Zn, Cd, In or tetravalent Sn in r²SCAN is often half the real one."], "caution": "Some of these results are doubtful; see the notes after them.", "structure": {"cell": {"a": 6.184, "b": 6.242, "c": 6.273, "alpha": 99.47, "beta": 99.46, "gamma": 99.46}, "sites": [["In", "1a", 0, 0, 0], ["In", "1a", 0.0924, 0.5525, 0.2547], ["In", "1a", 0.5343, 0.2897, 0.18], ["In", "1a", 0.7058, 0.8153, 0.4666], ["Sn", "1a", 0.2558, 0.0831, 0.5444], ["Sn", "1a", 0.3968, 0.6902, 0.8627], ["Sn", "1a", 0.7922, 0.3746, 0.7243], ["O", "1a", 0.0781, 0.5859, 0.9063], ["O", "1a", 0.2159, 0.2647, 0.294], ["O", "1a", 0.3022, 0.7595, 0.5544], ["O", "1a", 0.3403, 0.0032, 0.9568], ["O", "1a", 0.4521, 0.373, 0.7511], ["O", "1a", 0.478, 0.6252, 0.1739], ["O", "1a", 0.574, 0.105, 0.4609], ["O", "1a", 0.7147, 0.7684, 0.8058], ["O", "1a", 0.8106, 0.2736, 0.0248], ["O", "1a", 0.8144, 0.4975, 0.4479], ["O", "1a", 0.9856, 0.1179, 0.6822], ["O", "1a", 0.9841, 0.8667, 0.2874]], "relaxed_in": "r²SCAN", "starting_structure": "a calculated one from the Materials Project"}, "values": {"host_band_gap_eV": 2.75, "stable_charges": [1, 0], "transition_levels": [{"charges": "+1/0", "above_valence_band_eV": 2.75, "below_conduction_band_eV": 0.0, "kind": "shallow donor"}]}, "ground_state": {"method": "r²SCAN", "program": "our DFT code", "energy_above_hull_meV_per_atom": 40, "magnetic_order": "none"}, "notes_on_the_results": {"notes": ["VASP then ran HSE06 on two of the defect's structures and on the perfect cell, with the atoms held. Those are the states that were stable in r²SCAN or might become so, and the hybrid hasn't tested any other charge. The valence-band top is the perfect cell's highest level, moved by r²SCAN's step from its k-point to the true top, and the gap of 2.7 eV is HSE06's by our DFT code. These values leave out spin–orbit coupling, which hardly changes the ground state's gap.", "As the Fermi level rises through the gap, the defect's charge goes from +1 to 0. (+1/0) is shallow: no deeper state of its electron was found, and a hydrogen-like model with a calculated band mass of 0.2 free-electron masses binds it by under 0.01 eV. No negative state was found to be stable in the gap.", "Counting from the valence-band top, the study from r²SCAN's energies, in the same gap, has (+1/0) shallow, under 0.01 eV from the conduction-band bottom by a hydrogen-like model.", "At a charge of +1, it has 1 O at 0.98 Å.", "In HSE06 some of the charge is in a band at a charge of 0, so that state is left out.", "These further numbers aren't settled. A state at a charge of 0 isn't counted, since some of the charge is in a band. If it is counted, then by HSE06's own states, at +1 and 0, (+1/0) lies 0.90 eV inside the conduction band. The energy of so spread an electron depends on the cell. At its one k-point, the perfect crystal's lowest empty level lies 1.13 eV above the conduction-band bottom, and the electron gains up to 0.14 eV by exchange with itself.", "A shallow level's depth isn't the hybrid's own, since the model takes its mass and permittivity from the study in r²SCAN. HSE06 often makes so wide a gap too narrow, by a few tenths of an eV or, in the widest, by over 2 eV, so levels may lie further from one edge or both than is given, and one just inside the true gap may be missed.", "Another form of this crystal is 1 meV per atom lower, so this one may be unstable to a distortion that this supercell can't hold."]}, "run_times": {"this_property": ["Our DFT code, r²SCAN single point (19 atoms, 48 k-points): 17 s on 4 vCPUs (AMD EPYC).", "Our DFT code, HSE06 single point with band energies (19 atoms, 48 k-points, bands at 1 k-point): 2.6 min on 16 vCPUs (AMD EPYC).", "Our DFT code, r²SCAN single point with band energies (19 atoms, 100 k-points, bands at 4 k-points): 13 s on 16 vCPUs (AMD EPYC).", "Our DFT code, r²SCAN DFPT Γ-point phonons, permittivity and Born charges with their ground state (19 atoms, 75 k-points, further k-points of its own for the field's response): 5.1 min on 16 vCPUs (AMD EPYC).", "pydefect, finite-size charge corrections, 12 runs: 2 s each on 4 vCPUs, summing to 24 s.", "Its runs, timed or not, include those on the perfect crystal, and the semilocal search for the defect's structures."]}}